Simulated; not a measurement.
{"property": "formation energy and charge levels of a defect in a 2D semiconductor or insulator", "host": "monolayer phosphorene (black phosphorus)", "formula": "P", "defect": "an adatom of Na", "symbol": "Na_ad", "series": ["Adatoms on monolayer phosphorene, with what is put in changing", "Monolayers with Na as an adatom, with the host changing"], "method": "Plane-wave PAW DFT in our DFT code, on a free-standing monolayer that repeats only in its plane, with no symmetry and no vibrations. r²SCAN+rVV10 made 67 rough relaxations in a cell of 48 sites at one k-point, from different sites, remade bonds, random moves and net spins, and from the lowest neutral shapes among 120 relaxations in the learned potential PET-MAD and in another. r²SCAN+rVV10 relaxed the lowest few at each charge in the main cell of 144 sites at Γ, and HSE06, which has no dispersion here, relaxed the lowest few of those, and each charge's shape at the next. r²SCAN+rVV10 also tried HSE06's lowest. rev-vdW-DF2 relaxed only r²SCAN+rVV10's lowest, or failing that HSE06's. Each of these three functionals has its own lattice, which is held. Forces were brought under 0.025 eV/Å. The charges from −2 to +2 were tried. The screened hybrid is a single point on HSE06's structure. It is r²SCAN with a share of exact exchange that follows the sheet's calculated screening, from 7% at short range to 100% at long range. Spin–orbit coupling is only in the values that name it, which are single points with any moment along the normal. Each listed charge's lowest state in the main cell was tested by our DFT code's search for lower electronic states. A charged cell is corrected to a lone defect by our own form of the dielectric-slab correction (after Komsa and others, Phys. Rev. X 4, 031044), with r²SCAN+rVV10's static polarisabilities and the far atoms' potentials.", "lab_check_and_known_error": "This kind missed its lab check for levels, sites and ionisation energies, and passed it for the type of doping. The levels were measured by tunnelling in Mo and W dichalcogenides on substrates, while these sheets are free, and are themselves uncertain by 0.1 to 0.35 eV. With spin–orbit shifts added, HSE06's one-electron levels missed 21 measured depths by 0.30 eV on average (14% of the gap, against a mark of 10%), mostly by being shallower, and ordered 87% of clearly different pairs rightly. Its charge transition levels missed 12 by 0.29 eV (15%), the screened hybrid's by 0.27 (14%), and both ordered only 55% rightly. HSE06 had the measured type of doping in 24 of 26 cases, and the site, shape or spin in 10 of 14, some of them measured on thicker crystals, and two hosts' ionisation energies missed by 3% on average. Before doubtful measurements were set aside those were 25 of 29, 10 of 15 and, for three hosts, 6%. No formation energy was checked against a measurement. In r²SCAN+rVV10, and mostly in Mo and W dichalcogenides, a cell about twice as large moved formation energies and levels by 0.02 eV on average (under 1% of the mean energy or gap), though a shallow carrier's can move by 0.2. In that functional VASP repeated 49 formation energies to 0.02 eV on average (0.7% of their mean size), and 99 levels to under 0.01 eV (0.3% of the gap). In 59 cases from across this kind, a search with three times the starts found an HSE06 state that was over 0.1 eV lower (4% of a typical gap) at 10 of 195 charges, by up to 0.85 eV, though at none in a Mo or W dichalcogenide.", "definitions": "A defect counts as named while its guests stay near their sites and no other atom leaves its own by most of a bond. Other defects of the same atoms, such as swaps, weren't searched in full. Charge transition levels are thermodynamic, between the lowest shapes and spins found at each charge, and include the weakly screened energy of charging a sheet in vacuum. Of the band gaps, only the screened hybrid's and G₀W₀'s have that energy too, so a level just beyond another method's edge (a negative depth) can be inside a free sheet's gap. The screened hybrid's depths can be a few tenths of an eV too large, as its gap is mostly wider than G₀W₀'s and lacks spin–orbit coupling. A substrate or a dielectric would narrow the gap, and make donors and acceptors shallower. A carrier spreads over the cell if its mean weight on the outer half of the atoms is over 60% of that on all. A charge that is only such a carrier isn't counted, and a method that doesn't hold a charge has no value for its levels. A defect that is positive at mid-gap acts as a donor, and one that is negative as an acceptor, while a neutral one may still be a deep trap. There two charges are given where a level lies within 0.1 eV, and a neutral defect's spread carrier counts as given up. The screening length is 2π times the in-plane polarisability. One-electron levels are Kohn–Sham eigenvalues above that method's valence band, aligned by the far atoms with no charge correction. They're among the ten bands on either side of the last filled one, less those that spread over the cell. Without spin or spin–orbit coupling each holds two electrons. HSE06's solid reservoirs have r²SCAN+rVV10's cells, which are scaled to its own minimum unless they hold layers, chains or molecules. In a limit that is rich in one of the host's elements, the monolayer sets the other's, and no further compound is considered. A method in which the monolayer is unstable against its elements has no such limits. Heights count from the bent sheet, and nearest atoms are in Å from the defect's middle, with z along the normal. Moments are Hirshfeld's. A small v is a vacancy.", "notes": ["At the charge +2, r²SCAN+rVV10 didn't hold a further hole at the defect.", "At the charge -2, r²SCAN+rVV10 didn't hold a further electron at the defect."], "host_values": {"lattice_constants_Å": {"HSE06": [3.284, 4.583], "r²SCAN+rVV10": [3.288, 4.587], "rev-vdW-DF2": [3.309, 4.541]}, "bonds_in_HSE06_Å": {"P–P": [2.2, 2.23]}, "band_gap_eV": {"HSE06": 1.6, "screened hybrid": 2.15, "r²SCAN+rVV10": 1.03, "rev-vdW-DF2": 0.78, "r²SCAN+rVV10 with spin–orbit coupling": 1.03, "G₀W₀ from r²SCAN, on HSE06's structure": 2.18}, "valence_band_from_the_vacuum_eV": {"HSE06": -5.46, "screened hybrid": -5.76, "r²SCAN+rVV10": -5.2, "rev-vdW-DF2": -5.16, "r²SCAN+rVV10 with spin–orbit coupling": -5.2}, "static_screening_length_in_r²SCAN+rVV10_Å": 32.4}, "formation_energy_when_neutral_eV": {"caution": "Some of these results are doubtful; see the notes after them.", "from bcc Na": {"HSE06": -0.14, "r²SCAN+rVV10": -0.48, "rev-vdW-DF2": -0.5}, "notes_on_the_results": {"caution": ["The defect overlaps its images, so this value depends on the cell's size. In r²SCAN+rVV10 it moves by +0.19 eV from Γ to the zone's boundary."]}}, "energy_released_as_the_free_neutral_atom_joins_the_sheet_eV": {"HSE06": 1.19, "r²SCAN+rVV10": 1.62, "rev-vdW-DF2": 1.52}, "charge_with_the_Fermi_level_at_mid_gap": {"HSE06": "+1", "screened hybrid": "+1", "r²SCAN+rVV10": "+1 or 0", "rev-vdW-DF2": "+1 or 0"}, "charges_stable_within_the_gap": {"HSE06": [1, 0], "screened hybrid": [1, 0, -1]}, "charge_transition_levels": [{"transition": "(+1/0)", "caution": "Some of these results are doubtful; see the notes after them.", "from_the_vacuum_eV": {"HSE06": -4.4, "screened hybrid": -4.49, "r²SCAN+rVV10": -4.63, "rev-vdW-DF2": -4.83, "r²SCAN+rVV10 with spin–orbit coupling": -4.63}, "above_the_valence_band_eV": {"HSE06": 1.06, "screened hybrid": 1.27, "r²SCAN+rVV10": 0.57, "rev-vdW-DF2": 0.33, "r²SCAN+rVV10 with spin–orbit coupling": 0.57}, "below_the_conduction_band_eV": {"HSE06": 0.53, "screened hybrid": 0.88, "r²SCAN+rVV10": 0.46, "rev-vdW-DF2": 0.45, "r²SCAN+rVV10 with spin–orbit coupling": 0.46}, "notes_on_the_results": {"caution": ["The defect overlaps its images, so this value depends on the cell's size. In r²SCAN+rVV10 it moves by +0.19 eV from Γ to the zone's boundary."]}}, {"transition": "(0/-1)", "caution": "Some of these results are doubtful; see the notes after them.", "from_the_vacuum_eV": {"HSE06": -3.66, "screened hybrid": -3.76}, "above_the_valence_band_eV": {"HSE06": 1.8, "screened hybrid": 2.0}, "below_the_conduction_band_eV": {"HSE06": -0.2, "screened hybrid": 0.15}, "notes_on_the_results": {"caution": ["The defect overlaps its images, so this value depends on the cell's size."]}}], "agreement_of_the_methods": "HSE06, r²SCAN+rVV10 and rev-vdW-DF2 agree on the sign of the formation energy from the elements, and span 0.36 eV, or 72% of the largest. HSE06, screened hybrid, r²SCAN+rVV10 and rev-vdW-DF2 agree on its charge at mid-gap, though a level lies close to there. From the vacuum, the 4 functionals' (+1/0) levels span 0.43 eV, or 27% of HSE06's gap. From the vacuum, the 2 functionals' (0/-1) levels span 0.10 eV, or 6% of HSE06's gap.", "states": [{"charge": 1, "method": "HSE06", "net_spin_μB": 0, "structure": "One Na lies 2.08 Å beyond the sheet's outer plane of atoms, in a hollow, with 3 P at 2.86 and 2.98 (×2) Å.", "Bader_charges_e": ["Na +0.89"], "one_electron_levels_in_the_gap_eV": {"HSE06": ["1.45: empty, 96% on P"], "r²SCAN+rVV10 with spin–orbit coupling": []}, "charge_correction_eV": 0.72, "nearest_atoms": ["Na 0.00 0.00 3.16", "P 0.00 1.92 1.03", "P 1.62 -1.36 1.07", "P -1.62 -1.36 1.07", "P 0.00 -2.85 1.05"]}, {"charge": 0, "method": "HSE06", "net_spin_μB": 1, "structure": "One Na lies 2.08 Å beyond the sheet's outer plane of atoms, in a hollow, with 3 P at 2.85 and 2.94 (×2) Å.", "largest_moments_μB": ["Na 0.06"], "Bader_charges_e": ["Na +0.86"], "one_electron_levels_in_the_gap_eV": {"HSE06": ["1.33: up, filled, 94% on P, 6% on Na"], "r²SCAN+rVV10 with spin–orbit coupling": ["0.86: filled"]}, "nearest_atoms": ["Na 0.00 0.00 3.07", "P 0.00 1.95 1.00", "P -1.62 -1.26 0.97", "P 1.62 -1.26 0.96", "P 0.00 -2.74 0.95"]}, {"charge": -1, "method": "HSE06", "net_spin_μB": 0, "structure": "One Na lies 2.07 Å beyond the sheet's outer plane of atoms, in a hollow, with 3 P at 2.82 and 2.91 (×2) Å.", "Bader_charges_e": ["Na +0.84"], "one_electron_levels_in_the_gap_eV": {"HSE06": ["1.35: filled, 95% on P, 5% on Na"]}, "charge_correction_eV": 0.46, "nearest_atoms": ["Na 0.00 0.00 3.04", "P 0.00 1.90 0.96", "P 1.62 -1.28 0.98", "P -1.61 -1.28 0.98", "P 0.00 -2.76 0.99"]}], "run_times": ["r²SCAN+rVV10 single point in our DFT code (48 atoms): 12 s on 4 vCPUs (AMD EPYC).", "r²SCAN+rVV10 rough relaxations of the search, up to eight in turn, in our DFT code, 16 runs (49 atoms): 21 to 4,300 s each on 4 vCPUs (AMD EPYC, Intel Xeon).", "relaxations with a learned potential, and not DFT (49 atoms): 7 s on one shared H100.", "relaxations with the learned potential PET-MAD, and not DFT (49 atoms): 74 s on 16 vCPUs (Intel Xeon).", "r²SCAN+rVV10 single point in our DFT code, 4 runs (144 to 145 atoms): 32 to 348 s each on 16 vCPUs (AMD EPYC, Intel Xeon).", "r²SCAN+rVV10 relaxation in our DFT code, 9 runs (145 atoms): 66 to 237 s each on 16 vCPUs (AMD EPYC, Intel Xeon).", "HSE06 single point in our DFT code (144 atoms): 13 s on one H200.", "HSE06 relaxation in our DFT code, 3 runs (145 atoms): 14 to 26 s each on one H200.", "HSE06 relaxation in our DFT code (145 atoms): 858 s on 16 vCPUs (AMD EPYC 9755).", "HSE06 search for a lower electronic state in our DFT code, 3 runs (145 atoms): 699 to 1,851 s each on 16 vCPUs (AMD EPYC, AMD EPYC 9755, Intel Xeon).", "r²SCAN+rVV10 search for a lower electronic state in our DFT code, 2 runs (145 atoms): 154 to 347 s each on 16 vCPUs (Intel Xeon).", "screened hybrid single point in our DFT code (144 atoms): 35 s on one H200.", "screened hybrid single point with a search for a lower electronic state in our DFT code, 2 runs (145 atoms): 1,841 to 4,729 s each on 16 vCPUs (Intel Xeon).", "rev-vdW-DF2 single point in our DFT code (144 atoms): 20 s on 16 vCPUs (AMD EPYC).", "rev-vdW-DF2 relaxation with a search for a lower electronic state in our DFT code, 3 runs (145 atoms): 111 to 674 s each on 16 vCPUs (AMD EPYC 9755, Intel Xeon).", "r²SCAN+rVV10 spin–orbit single point in our DFT code (144 atoms): 10 s on one H100.", "r²SCAN+rVV10 spin–orbit single point with a search for a lower electronic state in our DFT code, 2 runs (145 atoms): 10 to 25 s each on one H100.", "screened hybrid single point with a search for a lower electronic state in our DFT code, in which at least one calculation stopped for want of memory (145 atoms): 2,444 s on 16 vCPUs (Intel Xeon 6975P-C).", "screened hybrid single point with a search for a lower electronic state in our DFT code (145 atoms): 91 s on one H100."]}